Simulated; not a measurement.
{"formula": "Zr4SiTe5", "space_group": "C2/m", "property": "orbital make-up of the electronic states", "method": {"name": "r²SCAN+rVV10, with Löwdin's projections of the states", "program": "our DFT code", "known_error": "In our tests on 61 crystals, our DFT code and VASP agreed within 0.05 eV on a centre and 1 point on a share nine times in ten, but another choice of orbitals often changes a share by 10 to 60% of itself, and typically moves a centre by 0.1 eV, or by 0.3 for an early metal's d and 0.7 for a metal's p."}, "notes": ["Our DFT code projects the states on free atoms' orbitals, made orthogonal by Löwdin's method, and our own script averages over energy, so counts and shares are approximate.", "A shell's centre is the mean energy of the middle 80% of its filled states, over all its element's atoms, and its marks are the means around their 10% and 90% points. Its count includes its share of the bonds, so a formally empty shell has one too.", "Energies are from the Fermi level, and states are counted down to −17 eV. A shell may have gaps between its marks, so its centre is a mean and needn't be a level. Weight in a distant band can pull a mark far out, and the centre too.", "Densities of states are of both spins, and are converged to about 5%, except beside narrow peaks and in dips. Those at the Fermi level are averaged over about 0.1 eV, so beside a steep edge they take in its tail.", "The rest of the states lies in shells that aren't named, such as most elements' outer s, or in no orbital, as between the atoms. Most metals' empty p shells aren't projected on, so their neighbours' counts and shares take in part of that weight.", "These states are calculated without spin–orbit coupling, which would split Te 5p."], "structure": {"cell": {"a": 17.491, "b": 3.915, "c": 8.102, "beta": 102.05}, "sites": [["Zr", "4i", 0.1549, 0, 0.0728], ["Zr", "4i", 0.5001, 0, 0.2263], ["Si", "2a", 0, 0, 0], ["Te", "2c", 0, 0, 0.5], ["Te", "4i", 0.3296, 0, 0.1864], ["Te", "4i", 0.3331, 0, 0.6622]], "relaxed_in": "r²SCAN+rVV10", "starting_structure": "a calculated one from the Alexandria database"}, "values": {"filled_shells": {"Zr 4d": {"electrons_per_atom": 3.0, "centre_eV": -2.63, "lower_mark_eV": null, "upper_mark_eV": -0.6}, "Si 3p": {"electrons_per_atom": 3.1, "centre_eV": -2.71, "lower_mark_eV": -4.4, "upper_mark_eV": -1.6}, "Te 5s": {"electrons_per_atom": 1.8, "centre_eV": -11.26, "lower_mark_eV": -11.9, "upper_mark_eV": -8.9}, "Te 5p": {"electrons_per_atom": 4.4, "centre_eV": -2.86, "lower_mark_eV": -4.6, "upper_mark_eV": -1.1}}, "states_at_the_fermi_level_per_eV_per_atom": 0.42, "mean_states_per_eV_per_atom_in_ranges_from_the_fermi_level": {"−1.5 to 0 eV": 0.44, "−0.3 to 0 eV": 0.4, "0 to 0.3 eV": 0.39, "0 to 1.5 eV": 0.44}, "shares_at_the_fermi_level_percent": {"Zr 4d": 69, "Te 5p": 25, "Si 3p": 2, "the rest": 4}, "states_at_the_fermi_level_per_eV_per_atom_of_its_element": {"Zr 4d": 0.73, "Si 3p": 0.083, "Te 5s": 0.003, "Te 5p": 0.21}}, "ground_state": {"method": "r²SCAN+rVV10", "program": "our DFT code", "energy_above_hull_meV_per_atom": 50, "magnetic_order": "none"}, "notes_on_the_results": {"notes": ["Part of Zr 4d lies far down, among the s bands, which pull its lower mark down to −6.8 eV, so that isn't given as a value.", "Within 1.5 eV of the Fermi level the density of states, per eV and atom and averaged over about 0.1 eV, is highest (0.95) at the upper end of that range. Within 1.5 eV of the Fermi level it is lowest (0.30) at +0.90 eV."]}, "run_times": {"this_property": ["Our DFT code, r²SCAN+rVV10 single point with density of states (10 atoms, 405 k-points, 2,601-point k-mesh for the density of states): 89 s on 16 vCPUs (AMD EPYC)."]}}